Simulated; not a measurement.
{"step": "Al(CH3CH(CH2)CH3)(hfac)* → Al(hfac)* + CH3CH(CH2)CH3*", "abbreviations": {"CH3CH(CH2)CH3": "isobutyl, C4H9", "hfac": "hexafluoroacetylacetonate, C5HO2F6"}, "face": "η₂-CuAl(001)", "about": "Part of a network of reactions for the thermal atomic layer deposition of CuAl on itself. The slab was cut from the crystal at rev-vdW-DF2's lattice (a = 12.064, b = 4.085, c = 6.914 Å), and is 11.3 Å thick, with its lowest 70% of atoms held and Al and Cu outermost. That cell is monoclinic, with β = 124.9°. In rev-vdW-DF2 it had the lowest surface energy of 43 endings of 6 low-index faces that aren't polar, each in its smallest cell, at chemical potentials midway between those of the film's equilibria with its two neighbouring solids. In rev-vdW-DF2's tests of this slab with Cl, CO and an adatom, a finer k-mesh than the energies' moved an energy of adsorption by up to 0.02 eV (1.6%), a wider cell (where the site was the same) by 0.01 eV (1.1%), and more held layers by 0.05 eV (3.6%), where the percentages are of those energies' mean size. The film is taken to be this form of the crystal, though it may grow in another, or be amorphous.", "method": "Plane-wave PAW DFT in our DFT code. rev-vdW-DF2 made the structures and vibrations, from starts that learned potentials proposed, and r²SCAN+rVV10, optB88-vdW and RPBE are single points on those structures. optB88-vdW is close kin to rev-vdW-DF2, so their agreement shows little, and RPBE has no dispersion, so it binds large fragments too weakly. A star marks what is adsorbed. Each fragment is alone in its cell on a clean face, where a film that grows is crowded and rough. Energies are electronic, with no zero-point energy unless they say so. The slab is Al72Cu66, with its lowest 96 atoms held, in a cell of 1.48 nm² by 30 Å, with a dipole correction. Its k-mesh is 2×2 shifted for structures and 3×3 shifted for energies, which are extrapolated from a Gaussian smearing of 0.2 eV. Each energy had a search for lower electronic states. rev-vdW-DF2's also tested for a magnet, and the other methods have spin only where it found one. Wavenumbers are with the slab held still, so by the reduced mass the stretch of a bond to one of its atoms is too low, by up to about half where that atom is much the lighter. Reactants and products are each at their lowest found, and apart, from runs that aren't among those timed here. Atoms count as bonded within 1.22 times the sum of their covalent radii plus 0.1 Å, and hollows of different stacking aren't told apart.", "search": "The learned potential PET-MAD began 18 scans and 40 guesses with the bonds half made, and refined the lowest, which it also tried at 24 other places. Another learned potential climbed from 32 copies of the lowest tops. DFT tried 3 of the lowest paths, and a lower one may exist. Moves between sites and conformers are taken to be faster than the step. One calculator jumped between all these structures, which is the likely cause of any warning on its trajectory's energy.", "known_errors": ["Against 15 barriers of small molecules on Ru, Rh, Ir and NiAl, derived from measurements (three are those of functionals that match molecular beams, one of them RPBE), the mean absolute error was 0.41 eV (46% of the mean size) in rev-vdW-DF2, 0.50 (55%) in r²SCAN+rVV10, 0.35 (39%) in optB88-vdW and 0.16 (18%) in RPBE. On average rev-vdW-DF2 put the 7 from the gas 0.56 eV (77%) too low, the 5 splittings on the surface 0.29 eV (31%) too low and the 3 recombinations 0.28 eV (22%) too high. In rev-vdW-DF2, 29 differences between them of over 0.2 eV (0.87 on average) were 58% off, and 86% had the right sign. So rev-vdW-DF2 missed our pass mark (0.2 eV and 25%, with differences under 50% off and 85% right in sign). RPBE met it. Trends between faces are barely tested. No measured case had a halogen, a precursor or a large ligand, or was on Mo or a silicide.", "In all 26 whole reactions that were checked against tabulated enthalpies (of metal halides, carbonyls and RuO₄), all four methods put the way from the gaseous precursor to the film too far uphill, by a mean 1.6 to 1.9 eV a molecule (47% to 57% of the mean size). Their spread doesn't show this error, and how it's shared among the steps is unknown.", "A random 162 steps were searched again on PET-MAD alone, about three times as hard and from another seed. In rev-vdW-DF2 its top was over 0.1 eV lower (about 14% of a typical barrier) in 24, and that much higher in 11. Only 10 of the lower ones were converged saddles that lead to the products, and those were at most 0.5 eV lower.", "As a test of the program alone, VASP made r²SCAN+rVV10 single points on the same structures for 1099 steps of smaller fragments without spin. Its barriers differed from our DFT code's by a mean 0.004 eV (0.6% of their mean size), and by at most 0.03."], "outcome": "The top is a saddle that was converged on DFT's forces, with a negative curvature along its mode. DFT relaxations from its two sides gave the structures before and after it. Those could stop at 0.05 eV/Å, so either may be a shelf and no true minimum.", "top_above_the_reactants_eV": {"r²SCAN+rVV10": 1.92, "optB88-vdW": 1.91, "RPBE": 1.9}, "reaction_energy_eV": {"rev-vdW-DF2": 0.61, "r²SCAN+rVV10": 0.83, "optB88-vdW": 0.63, "RPBE": 0.66, "range": "0.22 eV, 32% of their mean size (0.22 eV without RPBE)", "signs": "agree"}, "rates": {"about": "By transition-state theory, at kT/h over the highest in free energy of the top and the two sides, with no tunnelling, diffusion or count of equivalent paths. Where two fragments meet, a constant is per site, and is to be multiplied by both coverages. The adsorbate's atoms vibrate harmonically on a rigid slab, with imaginary modes and those under 50 cm⁻¹ raised to that, which understates the entropy of what is loosely bound.", "°C": [200, 300, 400], "forward": {"rev-vdW-DF2_zero_point_change_to_the_top_eV": -0.05, "rev-vdW-DF2_prefactor_over_the_top_at_300_°C_per_s": "6.5e+12", "log10_rate_constant_per_s": {"rev-vdW-DF2": [-5.8, -2.5, -0.2], "r²SCAN+rVV10": [-7.2, -3.6, -1.2], "optB88-vdW": [-7.0, -3.5, -1.0], "RPBE": [-7.0, -3.5, -1.0], "range": [1.4, 1.1, 1.0], "range_without_RPBE": [1.4, 1.1, 1.0]}}, "backward": {"rev-vdW-DF2_zero_point_change_to_the_top_eV": 0.0, "rev-vdW-DF2_prefactor_over_the_top_at_300_°C_per_s": "2.6e+12", "log10_rate_constant_per_s": {"rev-vdW-DF2": [-0.2, 2.0, 3.5], "r²SCAN+rVV10": [0.8, 2.8, 4.3], "optB88-vdW": [-1.1, 1.2, 2.9], "RPBE": [-0.8, 1.5, 3.1], "range": [1.9, 1.6, 1.4], "range_without_RPBE": [1.9, 1.6, 1.4]}}}, "in_rev-vdW-DF2": {"apart": {"Al(CH3CH(CH2)CH3)(hfac)*": "Al to 2 Al and 1 Cu; O to 1 Al (×2); C to 1 Al", "Al(hfac)*": "Al to 1 Al and 1 Cu; O to 1 Al (×2); C to 1 Al", "CH3CH(CH2)CH3*": "C to 1 Al"}, "along_the_path": {"before": {"eV_against_the_top_on_the_structures_mesh": -1.62, "parting_Al1–C2_Å": 1.97, "bonded": "Al to 1 Al and 1 Cu; O to 1 Al (×2); C to 1 Al"}, "top": {"eV_against_the_top_on_the_structures_mesh": 0.0, "parting_Al1–C2_Å": 2.92, "bonded": "Al to 3 Al and 2 Cu; C to 1 Cu; O to 1 Al (×2); C to 1 Al"}, "after": {"eV_against_the_top_on_the_structures_mesh": -1.07, "parting_Al1–C2_Å": 4.81, "bonded": "Al to 3 Al and 2 Cu; C to 1 Al (×2); O to 1 Al (×2)"}}, "at_the_top": {"bonds_to_the_slab_Å": {"Al1–Cu(s)": [2.49, 2.7], "Al1–Al(s)": [2.63, 2.72, 2.89], "C2–Cu(s)": [2.1], "O15–Al(s)": [1.89], "C16–Al(s)": [2.25], "O20–Al(s)": [1.93]}, "own_bonds_Å": {"C2–C5": 1.54, "C5–C7": 1.53, "C5–C11": 1.53, "Al1–O15": 1.91, "O15–C16": 1.46, "C16–C17": 1.47, "C17–C19": 1.34, "Al1–O20": 1.88, "C19–O20": 1.39, "C19–C21": 1.5, "C21–F22": 1.37, "C21–F23": 1.36, "C21–F24": 1.35, "C16–C25": 1.52, "C25–F26": 1.36, "C25–F27": 1.36, "C25–F28": 1.36}, "bader_charge_e": -1.71, "bader_charges_e": {"Al1": 1.35, "C2": -0.26, "C5": 0.08, "C7": 0.02, "C11": 0.01, "O15": -1.41, "C16": 0.02, "C17": -0.0, "C19": 0.46, "O20": -1.46, "C21": 1.73, "F22": -0.64, "F23": -0.62, "F24": -0.63, "C25": 1.7, "F26": -0.64, "F27": -0.66, "F28": -0.62}, "work_function_eV": {"clean": 4.1, "with_it": 4.36}, "d_band_centre_of_the_bonded_atoms_when_clean_eV": -3.66, "largest_move_of_a_slab_atom_Å": 0.5, "wavenumbers_cm-1": "79i 35 38 39 53 53 57 61 72 87 108 144 147 155 163 191 217 225 230 272 283 284 304 330 337 358 363 390 393 429 480 490 502 517 520 572 583 596 621 627 677 727 769 802 833 858 890 916 923 936 989 997 1039 1050 1054 1075 1095 1133 1136 1155 1164 1177 1262 1269 1287 1293 1344 1359 1371 1425 1433 1445 1447 1635 2761 2769 2859 2922 2926 2985 2988 2993 2998 3106"}}, "notes": ["Whatever has over nine atoms other than H is in a wider cell than the rest. Each energy is taken against its own cell's clean slab."], "run_times": ["a search for a fragment's poses with the learned potential PET-MAD (166 atoms): 1,725 s on 16 vCPUs (AMD EPYC).", "a search for a step's saddles with the learned potential PET-MAD (166 atoms): 5,818 s on 16 vCPUs (Intel Xeon).", "rev-vdW-DF2 search for a saddle and its ends in our DFT code, with the learned potential PET-MAD choosing the steps, 2 runs (166 atoms): 1,538 to 8,027 s each on 16 vCPUs (Intel Xeon).", "rev-vdW-DF2 relaxation of a slab in our DFT code (138 atoms): 83 s on 16 vCPUs (AMD EPYC).", "rev-vdW-DF2 single point on a slab in our DFT code, with a search for lower electronic states, 2 runs (138 atoms): 58 to 892 s each on 16 vCPUs (AMD EPYC, Intel Xeon).", "r²SCAN+rVV10 single point on a slab in our DFT code, with a search for lower electronic states, 2 runs (138 to 166 atoms): 311 to 359 s each on 16 vCPUs (AMD EPYC).", "optB88-vdW single point on a slab in our DFT code, with a search for lower electronic states, 2 runs (138 to 166 atoms): 238 to 426 s each on 16 vCPUs (Intel Xeon).", "RPBE single point on a slab in our DFT code, with a search for lower electronic states, 2 runs (138 to 166 atoms): 144 to 166 s each on 16 vCPUs (AMD EPYC, Intel Xeon).", "searches for saddles and their ends with a learned potential, and not DFT (166 atoms): 48 s on one shared H100.", "a run of our DFT code that needed more memory (166 atoms): 681 s on 16 vCPUs (AMD EPYC).", "rev-vdW-DF2 single point on a slab in our DFT code, with a search for lower electronic states (166 atoms): 407 s on 32 vCPUs (AMD EPYC).", "rev-vdW-DF2 force constants of an adsorbate by finite differences in our DFT code, 5 runs (166 atoms): 945 to 2,011 s each on 16 vCPUs (AMD EPYC, Intel Xeon)."]}